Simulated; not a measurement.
{"formula": "ScTiTaO6", "space_group": "P4_2nm", "property": "band gap under pressure", "method": {"name": "r²SCAN, from cells of slightly less and more volume with the shape and atoms relaxed, at 0 K", "program": "dft", "known_error": "In our tests of r²SCAN on nine mostly stiff crystals without moments, the gap's dE/d ln V was on average 1.0 eV from the measured one and its dE/dP 7 meV per GPa, though a soft crystal's error per GPa can be many times that."}, "notes": ["The slopes leave out spin–orbit coupling, which can change them.", "The remaining notes are on the crystal's structure and ground state.", "The gap in r²SCAN is typically 20 to 30% too narrow, by our tests."], "caution": "Some of these results are doubtful; see the notes after them.", "values": {"gap_slope_with_pressure_meV_per_GPa": 15.4, "gap_slope_with_log_volume_eV": -3.38, "least_direct_gap_slope_with_log_volume_eV": -4.08, "hydrostatic_bulk_modulus_GPa": 219}, "structure": {"cell": {"a": 4.706, "c": 9.213}, "sites": [["Sc", "2a", 0, 0, 0], ["Ti", "2a", 0, 0, 0.3316], ["Ta", "2a", 0, 0, 0.666], ["O", "4c", 0.1869, 0.1869, 0.4964], ["O", "4c", 0.1999, 0.1999, 0.175], ["O", "4c", 0.2024, 0.2024, 0.8216]], "relaxed_in": "r²SCAN", "starting_structure": "a calculated one from the Alexandria database"}, "ground_state": {"method": "r²SCAN", "program": "dft", "energy_above_hull_meV_per_atom": 28, "band_gap_eV": 2.76, "band_gap_with_spin_orbit_eV": 2.74, "magnetic_order": "none"}, "notes_on_the_results": {"notes": ["With 2% less and more volume (steps of 0.02 in ln V), and the shape and atoms relaxed, the pressure changes by +4.59 and −4.18 GPa, which is a bulk modulus of 219 GPa. Each 1% of volume changes a by 0.39% and c by 0.21%.", "The r²SCAN gap changes by +69 meV when squeezed and by −66 meV when stretched, so dE/d ln V is −3.38 eV and dE/dP is 15.4 meV per GPa.", "The least direct gap changes by +83 meV when squeezed and by −80 meV when stretched, so its dE/d ln V is −4.08 eV and its dE/dP is 18.6 meV per GPa.", "Its elastic constants give a hydrostatic bulk modulus of 204 GPa instead, so the modulus and any slopes are rough."]}, "run_times": {"this_property": ["r²SCAN relaxation in a fixed cell, 5 runs (18 atoms, 192 k-points): from 10 s (1 step) to 22 s (5 steps) on 16 vCPUs (AMD EPYC), summing to 90 s.", "r²SCAN single point with band energies, 3 runs (18 atoms, 75 k-points, bands at 32 k-points): 15 to 19 s each on 4 vCPUs (AMD EPYC), summing to 52 s.", "Together these used 27 vCPU-minutes."]}}